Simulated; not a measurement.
{"formula": "Ga2SeS2", "space_group": "Imm2", "property": "band gap under pressure", "method": {"name": "r²SCAN, from cells of slightly less and more volume with the shape and atoms relaxed, at 0 K", "program": "dft", "known_error": "In our tests of r²SCAN on nine mostly stiff crystals without moments, the gap's dE/d ln V was on average 1.0 eV from the measured one and its dE/dP 7 meV per GPa, though a soft crystal's error per GPa can be many times that."}, "notes": ["The remaining notes are on the crystal's structure and ground state.", "The gap in r²SCAN is typically 20 to 30% too narrow, by our tests."], "structure": {"cell": {"a": 3.703, "b": 11.458, "c": 5.411}, "sites": [["Ga", "4d", 0, 0.1619, 0], ["Se", "2a", 0, 0, 0.2591], ["S", "4d", 0, 0.3308, 0.2391]], "relaxed_in": "r²SCAN", "starting_structure": "a calculated one, made by putting other elements into a structure from the Materials Project or the Crystallography Open Database and relaxing it with the learned potential PET-OMat"}, "values": {"gap_slope_with_pressure_meV_per_GPa": 46.4, "gap_slope_with_log_volume_eV": -1.63, "least_direct_gap_slope_with_log_volume_eV": -1.64, "hydrostatic_bulk_modulus_GPa": 35.1}, "ground_state": {"method": "r²SCAN", "program": "dft", "energy_above_hull_meV_per_atom": 15, "band_gap_eV": 1.12, "magnetic_order": "none"}, "notes_on_the_results": {"notes": ["With 2% less and more volume (steps of 0.02 in ln V), and the shape and atoms relaxed, the pressure changes by +0.75 and −0.65 GPa, which is a bulk modulus of 35.1 GPa. Each 1% of volume changes a by 0.21%, b by 0.36% and c by 0.43%.", "The r²SCAN gap changes by +33 meV when squeezed and by −32 meV when stretched, so dE/d ln V is −1.63 eV and dE/dP is 46.4 meV per GPa.", "The least direct gap changes by +34 meV when squeezed and by −32 meV when stretched, so its dE/d ln V is −1.64 eV and its dE/dP is 46.9 meV per GPa.", "The remaining notes are on the crystal's structure and ground state.", "The crystal lies 15 meV per atom above another structure of this formula, one built by analogy with a form of Ga₂TeS₂, in space group I4_1md."]}, "run_times": {"this_property": ["r²SCAN relaxation in a fixed cell, 6 runs (5 atoms, 320 k-points): from 12 s (1 step) to 39 s (5 steps) on 4 vCPUs (AMD EPYC), summing to 2.5 min.", "r²SCAN single point with band energies, 3 runs (5 atoms, 72 k-points, bands at 47 k-points): 8 s each on 4 vCPUs (AMD EPYC), summing to 24 s.", "Together these used 12 vCPU-minutes."]}}